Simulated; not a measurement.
{"formula": "GaHCl2", "space_group": "C2/c", "property": "effective masses", "method": {"name": "r²SCAN+rVV10 without spin–orbit coupling or phonons, as the bare bands' conductivity masses, averaged over each edge's carriers at 300 K", "program": "The DFT code and BoltzTraP2 26.3.1"}, "notes": ["A carrier's mass is the harmonic mean over directions.", "The distance to the next band is the least at one k-point, among the states within 0.1 eV of the edge.", "Coordinates of k are in the reciprocal axes of the conventional cell.", "The remaining notes are on the crystal's structure and ground state.", "In a crystal of molecules, the gap in r²SCAN+rVV10 was typically 35 to 45% narrower than by G₀W₀ in our tests."], "caution": "Some of these results are doubtful; see the notes after them.", "values": {"electron_mass_mₑ": 1.5, "electron_masses_by_direction_mₑ": {"at 2° from a": 0.62, "at 2° from the normal to the ab plane": 3.3, "along b": 9.7}, "electron_density_of_states_mass_mₑ": 3.1, "effective_density_of_conduction_states_at_300_K_per_cm3": 1.4e+20, "conduction_bottom_at": "near k = (0.48, 0.01, −0.07)", "distance_to_the_next_conduction_band_eV": 0.03, "hole_mass_mₑ": 5.4, "hole_masses_by_direction_mₑ": {"at 2° from [101]": 4.0, "along b": 6.1, "at 27° from [10−1]": 7.2}, "hole_density_of_states_mass_mₑ": 8.7, "effective_density_of_valence_states_at_300_K_per_cm3": 6.4e+20, "valence_top_at": "near k = (0.4, 0, 0.44)", "distance_to_the_next_valence_band_eV": 0.0}, "structure": {"cell": {"a": 6.146, "b": 11.772, "c": 9.641, "beta": 94.28}, "sites": [["Ga", "8f", 0.1993, 0.1294, 0.0793], ["H", "8f", 0.1209, 0.4454, 0.8542], ["Cl", "8f", 0.1515, 0.1096, 0.4214], ["Cl", "8f", 0.2415, 0.3197, 0.1474]], "relaxed_in": "r²SCAN+rVV10", "starting_structure": "a measured one from the Crystallography Open Database"}, "ground_state": {"method": "r²SCAN+rVV10", "program": "dft", "energy_above_hull_meV_per_atom": 23, "magnetic_order": "none"}, "notes_on_the_results": {"on_the_method": {"known_error": "We have no test on crystals of molecules or on bands as narrow as its holes', whose masses depend strongly on the functional, and whose real carriers often hop as small polarons."}}, "run_times": {"this_property": ["r²SCAN+rVV10 single point with band energies, 5 runs (16 atoms, 30 k-points): from 9 s (bands at 55 k-points) to 18 s (bands at 320 k-points) on 16 vCPUs (AMD EPYC), summing to 70 s.", "r²SCAN+rVV10 single point with band energies (16 atoms, 30 k-points, bands at 2 k-points): 10 s on 4 vCPUs (AMD EPYC).", "BoltzTraP2, band interpolation and Boltzmann transport (16 atoms, 10 bands, 541 irreducible k-points): 9 s on 4 vCPUs (AMD EPYC).", "Together these used 20 vCPU-minutes."]}}